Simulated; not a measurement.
{"formula": "BaGa2Si2O8", "space_group": "C2/c", "property": "point defect", "of": {"defect": "N on O's site", "site": ["O", "8f", 0.1425, 0.1187, 0.7341]}, "method": {"name": "HSE06 supercell at one k-point, with the atoms held where r²SCAN left them after a search in PBEsol, and corrected for its size", "program": "VASP 6.6.1, with our DFT code for the band gap and the permittivities, and pydefect 0.10.1 for the correction", "known_error": "Only two deep acceptors' levels were checked, which were 0.06 and 0.13 eV deeper than measured."}, "notes": ["Each charge's spin was chosen at a k-point that splits degenerate levels, and in PBEsol unless another came close there, so a higher one may be the true one. Only the nearest neighbours are listed, so longer bonds may be left out.", "The remaining notes are on the crystal's structure and ground state.", "A real form can lie above another if it is made at high pressure or temperature. DFT can also misrank two forms, as r²SCAN puts rutile above anatase, and hcp Co above bcc.", "The gap in r²SCAN is typically 20 to 30% too narrow, by our tests."], "caution": "Some of these results are doubtful; see the notes after them.", "values": {"host_band_gap_eV": 6.0, "stable_charges": [1, 0, -1], "transition_levels": [{"charges": "+1/0", "above_valence_band_eV": 1.38, "below_conduction_band_eV": 4.62}, {"charges": "0/-1", "above_valence_band_eV": 3.18, "below_conduction_band_eV": 2.82}]}, "structure": {"cell": {"a": 13.497, "b": 13.243, "c": 8.75, "beta": 100.86}, "sites": [["Ba", "8f", 0.1861, 0.2499, 0.2157], ["Ga", "8f", 0.0762, 0.1239, 0.534], ["Ga", "8f", 0.1301, 0.434, 0.886], ["Si", "8f", 0.0766, 0.3621, 0.5204], ["Si", "8f", 0.1444, 0.0706, 0.9046], ["O", "8f", 0.0447, 0.3676, 0.9917], ["O", "8f", 0.0604, 0.1172, 0.9967], ["O", "8f", 0.1072, 0.2496, 0.4689], ["O", "8f", 0.1159, 0.4308, 0.3894], ["O", "8f", 0.1353, 0.051, 0.3984], ["O", "8f", 0.1376, 0.3838, 0.6951], ["O", "8f", 0.1425, 0.1187, 0.7341], ["O", "8f", 0.2499, 0.1159, 0.0043]], "relaxed_in": "r²SCAN", "starting_structure": "a measured one from the Crystallography Open Database"}, "ground_state": {"method": "r²SCAN", "program": "our DFT code", "energy_above_hull_meV_per_atom": 10, "magnetic_order": "none"}, "notes_on_the_results": {"notes": ["Charges from +1 to −1 were calculated, in a supercell of 104 atoms whose images lie 12.0 Å apart. There, at one mean-value k-point, away from Γ, VASP relaxed twelve defect structures with PBEsol, and then, with r²SCAN, the best at each charge that the defect held. A relaxation stops, often at its first step in the second functional, once it is predicted to gain under 4 meV more in the first or 8 meV in the second, and that gain is counted. One that runs out of steps may have up to 50 meV left. The size correction (after Kumagai and Oba) uses a static permittivity of 6.3 to 9.7 by axis. Of three sites it is on the one that is lowest at a charge of −1, by 0.01 and 0.09 eV in PBEsol. Its other charges were started only there, and on another site its levels may differ. Of the eight sites that O has, only three were calculated.", "VASP then ran HSE06 on three of the defect's structures and on the perfect cell, with the atoms held. Those are the states that were stable in r²SCAN or might become so, and the hybrid hasn't tested any other charge. The valence-band top is the perfect cell's highest level, moved by r²SCAN's step from its k-point to the true top, and the gap of 6.0 eV is HSE06's by our DFT code.", "As the Fermi level rises through the gap, the defect's charge goes from +1 to 0, then −1. (+1/0) lies 1.38 eV above the valence-band top and 4.62 eV below the conduction-band bottom. (0/−1) lies 3.18 eV above the valence-band top and 2.82 eV below the conduction-band bottom.", "Counting from the valence-band top, the study from r²SCAN's energies, in the same gap, has (+1/0) at 1.43 eV; (0/−1) at 3.16 eV.", "At a charge of −1, it has 1 Si at 1.64 Å and 1 Ga at 1.79 Å, where O had 1 Si at 1.62 Å and 1 Ga at 1.81 Å. At a charge of 0, with one unpaired electron and 86% of the atoms' spin on one N, it has 1 Si at 1.72 Å and 1 Ga at 1.86 Å, where O had 1 Si at 1.62 Å and 1 Ga at 1.81 Å. At a charge of +1, with two unpaired electrons and 83% of the atoms' spin on one N, it has 1 Si at 1.77 Å and 1 Ga at 1.94 Å, where O had 1 Si at 1.62 Å and 1 Ga at 1.81 Å, and lies 0.4 Å off the site.", "HSE06 often makes so wide a gap too narrow, by a few tenths of an eV or, in the widest, by over 2 eV, so levels may lie further from one edge or both than is given, and one just inside the true gap may be missed.", "The remaining notes are on the crystal's structure and ground state.", "The crystal lies 10 meV per atom above another structure of this formula, one built by analogy with a form of BaAl₂Si₂O₈, in space group P2_1/c."]}, "run_times": {"this_property": ["Our DFT code, r²SCAN single point (52 atoms, 18 k-points): 15 s on 16 vCPUs (AMD EPYC).", "Our DFT code, HSE06 single point (52 atoms, 8 k-points): 4.4 min on 32 vCPUs (AMD EPYC).", "Our DFT code, r²SCAN single point with band energies (52 atoms, 30 k-points, bands at 4 k-points): 23 s on 16 vCPUs (AMD EPYC).", "Our DFT code, r²SCAN DFPT Γ-point phonons, permittivity and Born charges with their ground state (52 atoms, 18 k-points, further k-points of its own for the field's response): 5.2 min on 16 vCPUs (Intel Xeon).", "pydefect, finite-size charge corrections, 13 runs: 2 to 3 s each on 4 vCPUs, summing to 28 s.", "Its runs, timed or not, include those on the perfect crystal, and the semilocal search for the defect's structures."]}}